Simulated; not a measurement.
{"formula": "Hf2Mn3Ni", "space_group": "R-3m", "property": "plasma frequency and Fermi velocity", "method": {"name": "r²SCAN", "program": "The DFT code and BoltzTraP2 26.3.1", "known_error": "In our tests on 28 metals, its plasma frequencies missed the measured ones by 13% in the median and were mostly too high, most of all in the magnets Fe and FeSn, at 1.7 and 2.6 times the measured."}, "notes": ["BoltzTraP2 interpolated the bands from 231 irreducible k-points. The sums over the Fermi surface are at 300 K, without spin–orbit coupling. The plasma frequency is Drude's, unscreened. All electrons are taken to have one mean free path λ, which isn't calculated. Correlations that make electrons heavier are left out.", "These are the figures of the magnetic order that is given, and can change much with that order.", "The remaining notes are on the crystal's structure and ground state.", "r²SCAN can give a metal moments that are too large, or that the real one lacks, and can choose the wrong order.", "r²SCAN's large moments on Mn made several metals' volumes over 5% too large in our tests."], "values": {"plasma_frequency_eV": 3.5, "rms_fermi_velocity_1e5_m_per_s": 3.24, "resistivity_times_mean_free_path_1e-16_ohm_m2": 14.4, "lowest_plasma_frequency_eV": 3.34, "highest_plasma_frequency_eV": 3.79, "resistivity_times_mean_free_path_along_best_axis_1e-16_ohm_m2": 12.6, "resistivity_times_mean_free_path_along_worst_axis_1e-16_ohm_m2": 15.4, "spin_polarisation_of_current_percent": 22}, "structure": {"cell": {"a": 5.164, "c": 12.052}, "sites": [["Hf", "6c", 0, 0, 0.3746], ["Mn", "9d", 0.5, 0, 0.5], ["Ni", "3a", 0, 0, 0]], "relaxed_in": "r²SCAN", "starting_structure": "a calculated one from the Alexandria database"}, "ground_state": {"method": "r²SCAN", "program": "dft", "energy_above_hull_meV_per_atom": 13, "magnetic_order": "ferrimagnetic"}, "notes_on_the_results": {"notes": ["The plasma frequency is 3.34 eV in the ab plane and 3.79 along c, with a root mean square of 3.50.", "The resistivity times λ is 15.4 × 10⁻¹⁶ Ω m² in the ab plane and 12.6 along c, with a harmonic mean of 14.4.", "The mean plasma frequency is 2.74 eV for the majority spin and 2.18 eV for the minority spin, which add in squares. In these sums the two spins have 0.33 and 0.36 states per eV and atom, with root-mean-square velocities of 3.69 and 2.78 × 10⁵ m/s. With one relaxation time, the current's spin polarisation is 22%, in favour of the majority spin."]}, "run_times": {"this_property": ["r²SCAN single point with band energies, 3 runs (6 atoms, 1,024 k-points, spin-polarised): from 7 s (bands at 85 k-points) to 20 s (bands at 320 k-points) on 16 vCPUs (AMD EPYC), summing to 43 s.", "BoltzTraP2, band interpolation and Boltzmann transport, 2 runs (6 atoms, 12 bands): 8 s (231 irreducible k-points) and 10 s (85 irreducible k-points) on 4 vCPUs (AMD EPYC).", "Together these used 13 vCPU-minutes."]}}